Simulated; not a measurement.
{"step": "Al(CH3CH(CH2)CH3)3F* + TaF4* → Al(CH3CH(CH2)CH3)2F* + Ta(CH3CH(CH2)CH3)F4*", "abbreviations": {"CH3CH(CH2)CH3": "isobutyl, C4H9"}, "face": "Al₃Ta(110)", "about": "Part of a network of reactions for the thermal atomic layer deposition of Al3Ta on itself. The slab was cut from the crystal at rev-vdW-DF2's lattice (a = 3.846, c = 8.550 Å), and is 8.1 Å thick, with its lowest 57% of atoms held and Al outermost. In rev-vdW-DF2 it had the lowest surface energy of 23 endings of 9 low-index faces that aren't polar, each in its smallest cell, at chemical potentials midway between those of the film's equilibria with its two neighbouring solids. In rev-vdW-DF2's tests of this slab with Cl, CO and an adatom, a finer k-mesh than the energies' moved an energy of adsorption by up to 0.01 eV (0.7%), a wider cell (where the site was the same) by 0.01 eV (0.6%), and more held layers by 0.04 eV (2.3%), where the percentages are of those energies' mean size.", "method": "Plane-wave PAW DFT in our DFT code. rev-vdW-DF2 made the structures and vibrations, from starts that learned potentials proposed, and r²SCAN+rVV10, optB88-vdW and RPBE are single points on those structures. optB88-vdW is close kin to rev-vdW-DF2, so their agreement shows little, and RPBE has no dispersion, so it binds large fragments too weakly. A star marks what is adsorbed. Each fragment is alone in its cell on a clean face, where a film that grows is crowded and rough. Energies are electronic, with no zero-point energy unless they say so. The slab is Al88Ta24, with its lowest 64 atoms held, in a cell of 1.86 nm² by 27.5 Å, with a dipole correction. Its k-mesh is 2×2 shifted for structures and 3×3 shifted for energies, which are extrapolated from a Gaussian smearing of 0.2 eV. Each energy had a search for lower electronic states. rev-vdW-DF2's also tested for a magnet, and the other methods have spin only where it found one. Wavenumbers are with the slab held still, so by the reduced mass the stretch of a bond to one of its atoms is too low, by up to about half where that atom is much the lighter. Reactants and products are each at their lowest found, and apart, from runs that aren't among those timed here. Atoms count as bonded within 1.22 times the sum of their covalent radii plus 0.1 Å, and hollows of different stacking aren't told apart.", "search": "The learned potential PET-MAD began 18 scans and 40 guesses with the bonds half made, and refined the lowest, which it also tried at 24 other places. Another learned potential climbed from 32 copies of the lowest tops. DFT tried 3 of the lowest paths, and a lower one may exist. Moves between sites and conformers are taken to be faster than the step. One calculator jumped between all these structures, which is the likely cause of any warning on its trajectory's energy.", "known_errors": ["Against 15 barriers of small molecules on Ru, Rh, Ir and NiAl, derived from measurements (three are those of functionals that match molecular beams, one of them RPBE), the mean absolute error was 0.41 eV (46% of the mean size) in rev-vdW-DF2, 0.50 (55%) in r²SCAN+rVV10, 0.35 (39%) in optB88-vdW and 0.16 (18%) in RPBE. On average rev-vdW-DF2 put the 7 from the gas 0.56 eV (77%) too low, the 5 splittings on the surface 0.29 eV (31%) too low and the 3 recombinations 0.28 eV (22%) too high. In rev-vdW-DF2, 29 differences between them of over 0.2 eV (0.87 on average) were 58% off, and 86% had the right sign. So rev-vdW-DF2 missed our pass mark (0.2 eV and 25%, with differences under 50% off and 85% right in sign). RPBE met it. Trends between faces are barely tested. No measured case had a halogen, a precursor or a large ligand, or was on Mo or a silicide.", "In all 26 whole reactions that were checked against tabulated enthalpies (of metal halides, carbonyls and RuO₄), all four methods put the way from the gaseous precursor to the film too far uphill, by a mean 1.6 to 1.9 eV a molecule (47% to 57% of the mean size). Their spread doesn't show this error, and how it's shared among the steps is unknown.", "A random 162 steps were searched again on PET-MAD alone, about three times as hard and from another seed. In rev-vdW-DF2 its top was over 0.1 eV lower (about 14% of a typical barrier) in 24, and that much higher in 11. Only 10 of the lower ones were converged saddles that lead to the products, and those were at most 0.5 eV lower.", "As a test of the program alone, VASP made r²SCAN+rVV10 single points on the same structures for 1099 steps of smaller fragments without spin. Its barriers differed from our DFT code's by a mean 0.004 eV (0.6% of their mean size), and by at most 0.03."], "outcome": "The top is a saddle that was converged on DFT's forces, with a negative curvature along its mode. DFT relaxations from its two sides gave the structures before and after it. Those could stop at 0.05 eV/Å, so either may be a shelf and no true minimum.", "top_above_the_reactants_eV": {"r²SCAN+rVV10": 1.29, "optB88-vdW": 1.3, "RPBE": 1.51}, "reaction_energy_eV": {"rev-vdW-DF2": -0.22, "r²SCAN+rVV10": -0.5, "optB88-vdW": -0.06, "RPBE": 0.01, "range": "0.51 eV, 258% of their mean size (0.44 eV without RPBE)", "signs": "too near zero to tell"}, "rates": {"about": "By transition-state theory, at kT/h over the highest in free energy of the top and the two sides, with no tunnelling, diffusion or count of equivalent paths. Where two fragments meet, a constant is per site, and is to be multiplied by both coverages. The adsorbate's atoms vibrate harmonically on a rigid slab, with imaginary modes and those under 50 cm⁻¹ raised to that, which understates the entropy of what is loosely bound.", "°C": [200, 300, 400], "forward": {"rev-vdW-DF2_zero_point_change_to_the_top_eV": 0.03, "rev-vdW-DF2_prefactor_over_the_top_at_300_°C_per_s": "1.1e+12", "log10_rate_constant_per_s": {"rev-vdW-DF2": [-2.5, 0.1, 1.9], "r²SCAN+rVV10": [-2.0, 0.4, 2.2], "optB88-vdW": [-2.1, 0.4, 2.1], "RPBE": [-4.3, -1.5, 0.6], "range": [2.3, 1.9, 1.6], "range_without_RPBE": [0.5, 0.3, 0.3]}}, "backward": {"rev-vdW-DF2_zero_point_change_to_the_top_eV": -0.01, "rev-vdW-DF2_prefactor_over_the_top_at_300_°C_per_s": "1.5e+13", "log10_rate_constant_per_s": {"rev-vdW-DF2": [-3.4, -0.4, 1.6], "r²SCAN+rVV10": [-5.9, -2.5, -0.1], "optB88-vdW": [-1.2, 1.3, 3.1], "RPBE": [-2.7, 0.1, 2.1], "range": [4.7, 3.8, 3.2], "range_without_RPBE": [4.7, 3.8, 3.2]}}}, "in_rev-vdW-DF2": {"apart": {"Al(CH3CH(CH2)CH3)3F*": "C to 1 Al; F to 1 Al", "TaF4*": "Ta to 4 Al and 1 Ta; F to 1 Al (×4)", "Al(CH3CH(CH2)CH3)2F*": "Al to 2 Al and 1 Ta; C to 1 Al; F to 1 Al", "Ta(CH3CH(CH2)CH3)F4*": "Ta to 4 Al and 1 Ta; F to 1 Al (×4)"}, "along_the_path": {"before": {"eV_against_the_top_on_the_structures_mesh": -0.79, "parting_Al1–C2_Å": 2.02, "forming_C2–Ta42_Å": 4.76, "bonded": "F to 1 Al (×5); Ta to 4 Al and 1 Ta"}, "top": {"eV_against_the_top_on_the_structures_mesh": 0.0, "parting_Al1–C2_Å": 2.34, "forming_C2–Ta42_Å": 2.5, "bonded": "F to 1 Al (×4); Ta to 4 Al and 1 Ta"}, "after": {"eV_against_the_top_on_the_structures_mesh": -0.89, "parting_Al1–C2_Å": 3.8, "forming_C2–Ta42_Å": 2.18, "bonded": "F to 1 Al (×4); Ta to 4 Al and 1 Ta"}}, "at_the_top": {"bonds_to_the_slab_Å": {"F41–Al(s)": [1.86], "Ta42–Ta(s)": [2.8], "Ta42–Al(s)": [2.88, 2.93, 3.04, 3.11], "F43–Al(s)": [1.83], "F44–Al(s)": [1.93], "F45–Al(s)": [1.88]}, "own_bonds_Å": {"Al1–C2": 2.34, "C2–C5": 1.52, "C5–C7": 1.53, "C5–C11": 1.53, "Al1–C15": 1.99, "C15–C18": 1.54, "C18–C20": 1.53, "C18–C24": 1.53, "Al1–C28": 1.98, "C28–C31": 1.54, "C31–C33": 1.53, "C31–C37": 1.53, "Al1–F41": 1.84, "C2–Ta42": 2.5, "Ta42–F43": 2.18, "Ta42–F44": 2.11, "Ta42–F45": 2.11, "Ta42–F46": 1.96}, "bader_charge_e": -2.33, "bader_charges_e": {"Al1": 2.29, "C2": -0.59, "C5": 0.1, "C7": 0.02, "C11": 0.02, "C15": -0.66, "C18": 0.09, "C20": 0.01, "C24": 0.02, "C28": -0.67, "C31": 0.09, "C33": 0.03, "C37": 0.02, "F41": -0.96, "Ta42": 1.65, "F43": -0.85, "F44": -0.83, "F45": -0.85, "F46": -0.73}, "work_function_eV": {"clean": 4.01, "with_it": 4.13}, "d_band_centre_of_the_bonded_atoms_when_clean_eV": 0.47, "largest_move_of_a_slab_atom_Å": 0.17, "wavenumbers_cm-1": "402i 35 39 41 43 53 59 66 81 83 86 92 104 107 111 120 126 143 148 149 159 184 185 193 216 220 222 239 241 244 255 260 272 275 287 303 324 328 341 346 365 370 374 380 385 397 400 414 462 475 498 504 561 590 606 635 678 784 790 809 817 890 896 901 933 936 940 943 946 954 959 1010 1014 1024 1064 1103 1145 1156 1160 1165 1169 1172 1191 1195 1294 1296 1299 1307 1313 1318 1335 1338 1341 1345 1360 1361 1371 1387 1398 1425 1429 1431 1433 1434 1438 1444 1446 1447 1450 1451 1454 2851 2863 2867 2888 2893 2904 2907 2907 2913 2916 2922 2929 2936 2960 2965 2971 2977 2978 2979 2981 2988 2994 2996 3000 3002 3016 3049", "structure_Å": "Al1 0.00 0.00 3.74; C2 1.61 -1.66 3.39; H3 1.52 -0.96 2.55; H4 0.74 -2.17 3.83; C5 2.90 -1.61 4.21; H6 3.42 -2.58 4.08; C7 3.84 -0.53 3.68; H8 3.40 0.47 3.79; H9 4.80 -0.54 4.22; H10 4.06 -0.68 2.61; C11 2.64 -1.47 5.71; H12 3.58 -1.56 6.28; H13 2.18 -0.50 5.96; H14 1.96 -2.26 6.07; C15 0.71 1.50 4.84; H16 0.32 1.27 5.85; H17 1.81 1.45 4.95; C18 0.34 2.95 4.48; H19 0.59 3.59 5.35; C20 1.17 3.47 3.30; H21 2.25 3.39 3.51; H22 0.94 4.53 3.09; H23 0.96 2.88 2.39; C24 -1.16 3.14 4.20; H25 -1.77 2.76 5.03; H26 -1.46 2.60 3.29; H27 -1.40 4.20 4.05; C28 -1.81 -0.60 4.28; H29 -2.37 0.35 4.09; H30 -1.82 -0.70 5.38; C31 -2.60 -1.76 3.66; H32 -2.38 -1.81 2.57; C33 -2.19 -3.10 4.28; H34 -2.70 -3.95 3.79; H35 -1.11 -3.28 4.19; H36 -2.45 -3.12 5.35; C37 -4.12 -1.56 3.80; H38 -4.41 -1.49 4.86; H39 -4.68 -2.39 3.35; H40 -4.44 -0.63 3.30; F41 -0.20 0.63 2.02; Ta42 1.31 -3.31 1.54; F43 -0.50 -4.49 1.82; F44 1.79 -5.34 1.86; F45 3.39 -3.29 1.85; F46 -0.23 -2.12 1.76; Al(s) -0.34 0.65 0.17; Ta(s) 1.51 -3.56 -1.24; Al(s) 1.41 -6.07 0.12; Al(s) 1.87 -0.98 -0.05; Al(s) 3.94 -2.76 0.13; Al(s) -0.94 -4.45 0.05"}}, "notes": ["Whatever has over nine atoms other than H is in a wider cell than the rest. Each energy is taken against its own cell's clean slab."], "run_times": ["a search for a fragment's poses with the learned potential PET-MAD (153 atoms): 1,777 s on 16 vCPUs (AMD EPYC).", "a search for a step's saddles with the learned potential PET-MAD (158 atoms): 3,727 s on 16 vCPUs (AMD EPYC).", "rev-vdW-DF2 search for a saddle and its ends in our DFT code, with the learned potential PET-MAD choosing the steps, 3 runs (158 atoms): 1,372 to 5,117 s each on 16 vCPUs (AMD EPYC, Intel Xeon).", "rev-vdW-DF2 relaxation of a slab in our DFT code (112 atoms): 74 s on 16 vCPUs (AMD EPYC).", "rev-vdW-DF2 single point on a slab in our DFT code, with a search for lower electronic states, 2 runs (112 atoms): 42 to 577 s each on 16 vCPUs (AMD EPYC).", "r²SCAN+rVV10 single point on a slab in our DFT code, with a search for lower electronic states, 2 runs (112 to 158 atoms): 257 to 430 s each on 16 vCPUs (AMD EPYC, Intel Xeon).", "optB88-vdW single point on a slab in our DFT code, with a search for lower electronic states, 2 runs (112 to 158 atoms): 103 to 231 s each on 16 vCPUs (AMD EPYC, Intel Xeon).", "RPBE single point on a slab in our DFT code, with a search for lower electronic states, 2 runs (112 to 158 atoms): 87 to 89 s each on 16 vCPUs (AMD EPYC, Intel Xeon).", "searches for saddles and their ends with a learned potential, and not DFT (158 atoms): 29 s on one shared H100.", "rev-vdW-DF2 relaxation of a held top in our DFT code, with the learned potential PET-MAD choosing the steps (158 atoms): 156 s on 16 vCPUs (Intel Xeon).", "a run of our DFT code that needed more memory (158 atoms): 400 s on 16 vCPUs (AMD EPYC).", "rev-vdW-DF2 single point on a slab in our DFT code, with a search for lower electronic states (158 atoms): 481 s on 32 vCPUs (Intel Xeon).", "rev-vdW-DF2 force constants of an adsorbate by finite differences in our DFT code, 8 runs (158 atoms): 994 to 2,285 s each on 16 vCPUs (AMD EPYC, Intel Xeon)."]}